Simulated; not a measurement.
{"formula": "Mg4Ag5Zn", "space_group": "P4/mmm", "property": "plasma frequency and Fermi velocity", "method": {"name": "r²SCAN", "program": "The DFT code and BoltzTraP2 26.3.1", "known_error": "In our tests on 28 metals, its plasma frequencies missed the measured ones by 13% in the median and were mostly too high, most of all in the magnets Fe and FeSn, at 1.7 and 2.6 times the measured."}, "notes": ["BoltzTraP2 interpolated the bands from 5046 irreducible k-points. The sums over the Fermi surface are at 300 K, without spin–orbit coupling. The plasma frequency is Drude's, unscreened. All electrons are taken to have one mean free path λ, which isn't calculated. Correlations that make electrons heavier are left out."], "structure": {"cell": {"a": 3.276, "c": 16.281}, "sites": [["Mg", "2g", 0, 0, 0.1028], ["Mg", "2g", 0, 0, 0.3069], ["Ag", "1c", 0.5, 0.5, 0], ["Ag", "2h", 0.5, 0.5, 0.205], ["Ag", "2h", 0.5, 0.5, 0.4097], ["Zn", "1b", 0, 0, 0.5]], "relaxed_in": "r²SCAN", "starting_structure": "a calculated one from the Alexandria database"}, "values": {"plasma_frequency_eV": 8.09, "rms_fermi_velocity_1e5_m_per_s": 12.9, "resistivity_times_mean_free_path_1e-16_ohm_m2": 9.94, "lowest_plasma_frequency_eV": 7.7, "highest_plasma_frequency_eV": 8.28, "resistivity_times_mean_free_path_along_best_axis_1e-16_ohm_m2": 9.41, "resistivity_times_mean_free_path_along_worst_axis_1e-16_ohm_m2": 11.2}, "ground_state": {"method": "r²SCAN", "program": "dft", "energy_above_hull_meV_per_atom": 5, "magnetic_order": "none"}, "notes_on_the_results": {"notes": ["The plasma frequency is 8.28 eV in the ab plane and 7.70 along c, with a root mean square of 8.09. On their own k-mesh, these sums have 0.26 states per eV and atom at the Fermi level.", "The resistivity times λ is 9.41 × 10⁻¹⁶ Ω m² in the ab plane and 11.2 along c, with a harmonic mean of 9.94."]}, "run_times": {"this_property": ["r²SCAN single point with band energies (10 atoms, 288 k-points, bands at 56 k-points): 14 s on 4 vCPUs (AMD EPYC).", "r²SCAN single point with band energies, 15 runs (10 atoms, 288 k-points): from 8 s (bands at 128 k-points) to 24 s (bands at 1,009 k-points) on 16 vCPUs (AMD EPYC), summing to 4.3 min.", "BoltzTraP2, band interpolation and Boltzmann transport, 5 runs (10 atoms, 8 bands): from 14 s (56 irreducible k-points) to 34 s (1,890 irreducible k-points) on 4 vCPUs (Intel Xeon), summing to 97 s.", "BoltzTraP2, band interpolation and Boltzmann transport (10 atoms, 8 bands, 5,046 irreducible k-points): 3.5 min on 32 vCPUs (AMD EPYC).", "Together these used 3.1 vCPU-hours."]}}